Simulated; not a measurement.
{"formula": "TlPbAlF6", "space_group": "Imma", "property": "Bader charges", "method": {"name": "r²SCAN, with Bader's analysis of the density", "program": "our DFT code", "known_error": "In our tests on over 100 crystals, our DFT code's and VASP's mean charges of an element differed by 0.01 e in the median, and by about 0.3 e at most, in perchlorates, where our DFT code's match a calculation with all the electrons."}, "notes": ["Sites are numbered by element in the order of the structure's list, and are given only where an element's atoms differ by 0.05 e or more.", "A Bader charge is not an oxidation state: in a salt it's usually smaller, and in an alloy it also counts how the atoms share the space.", "Our own script averages the atoms' charges, and gives any maximum of the density on a bond between two like atoms of a non-metal or metalloid to those atoms.", "The values leave out spin–orbit coupling.", "The remaining notes are on the crystal's structure and ground state.", "Without spin–orbit coupling, the gap in r²SCAN of a halide of Tl or Pb is typically about 10% too narrow.", "With spin–orbit coupling a gap in r²SCAN is usually too narrow, so it needn't be nearer the real one than the gap without."], "values": {"mean_charges_e": {"Tl": 0.91, "Pb": 1.63, "Al": 2.64, "F": -0.86}, "charges_of_unlike_sites_e": {"F1": -0.9, "F2": -0.81, "F3": -0.87}, "mean_basin_volumes_Å3": {"Tl": 31.7, "Pb": 20.9, "Al": 3.0, "F": 15.0}}, "structure": {"cell": {"a": 7.23, "b": 8.09, "c": 9.943}, "sites": [["Tl", "4e", 0, 0.25, 0.5916], ["Pb", "4a", 0, 0, 0], ["Al", "4c", 0.25, 0.25, 0.25], ["F", "4e", 0, 0.25, 0.2046], ["F", "4e", 0, 0.25, 0.869], ["F", "16j", 0.2144, 0.0942, 0.3749]], "relaxed_in": "r²SCAN", "starting_structure": "a calculated one from the Alexandria database"}, "ground_state": {"method": "r²SCAN", "program": "our DFT code", "energy_above_hull_meV_per_atom": 26, "magnetic_order": "none"}, "run_times": {"this_property": ["Our DFT code, r²SCAN single point with Bader charges (18 atoms, 5×5×5 k-mesh): 38 s on 4 vCPUs (Intel Xeon)."]}}